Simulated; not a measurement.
{"formula": "CdSO4", "space_group": "Pmn2_1", "property": "relaxed structure and ground state", "method": {"name": "optB86b-vdW", "program": "VASP 6.6.1", "in_general": "The crystal is relaxed with density functional theory in VASP, a plane-wave PAW code, using optB86b-vdW, a nonlocal van der Waals functional, with spin. DFT starts from a learned potential's guess (PET-MAD or PET-OMat) where that lies near the starting structure, and from the starting structure too where the guess goes far. A few collinear magnetic orders are tried wherever a moment survives, and the relaxation keeps the starting symmetry unless such an order lowers it. All this is at 0 K, for perfectly ordered crystals, without zero-point energy, spin–orbit coupling or a Hubbard U. VASP gives the energies, forces and stresses, and our own optimiser moves the atoms and the cell, with the stress corrected for the finite cutoff.", "caveats": ["This is the usual orthorhombic CdSO₄. We have no sound structure of the trigonal form that has also been reported."]}, "structure": {"cell": {"a": 6.582, "b": 4.716, "c": 4.752}, "sites": [["Cd", "2a", 0, 0.142, 0], ["S", "2a", 0, 0.6639, 0.4792], ["O", "2a", 0, 0.3538, 0.4227], ["O", "2a", 0, 0.7002, 0.791], ["O", "4b", 0.1806, 0.8047, 0.3455]], "relaxed_in": "optB86b-vdW", "starting_structure": "a measured one from the Crystallography Open Database", "before_relaxation": {"space_group": "Pmn2_1", "cell": {"a": 6.558, "b": 4.698, "c": 4.719}, "sites": [["Cd", "2a", 0, 0.1416, 0], ["S", "2a", 0, 0.6657, 0.4806], ["O", "2a", 0, 0.36, 0.4203], ["O", "2a", 0, 0.7009, 0.7921], ["O", "4b", 0.1798, 0.8052, 0.3513]]}}, "values": {"volume_Å3_per_atom": 12.29, "density_g_per_cm3": 4.69, "formation_energy_eV_per_atom": -1.449, "band_gap_eV": 3.21, "least_direct_gap_eV": 3.52, "magnetic_order": "none"}, "measured": ["Measured at an unlisted temperature: a = 6.558 Å, b = 4.698 Å and c = 4.719 Å (Zeitschrift für Kristallographie 153, 121, 1980; COD 8103529). The relaxed volume is 1.5% larger. In the measured cell, the relaxed fractional coordinates put every atom within 0.04 Å of its measured place."], "notes_on_the_results": {"notes": ["Relaxed CdSO₄: space group Pmn2_1, 12 atoms in the primitive cell, 12.29 Å³ per atom, 4.69 g/cm³", "Neighbours: Cd has 8 O at 2.24 to 2.92 Å. S has 4 O (2 at 1.49 and 2 at 1.50 Å). O1 has 1 S at 1.49 Å and 2 Cd at 2.24 and 2.92 Å. O2 has 1 S at 1.49 Å and 2 Cd at 2.31 and 2.81 Å. O3 has 1 S at 1.50 Å and 2 Cd at 2.24 and 2.58 Å. The shortest Cd–S distance is 3.20 Å.", "Formation energy: −1.449 eV per atom, from hcp Cd (space group P6_3/mmc), orthorhombic S₈ (space group Fddd) and O₂ molecules.", "Magnetism: no moments survive from a start with parallel spins.", "Band gap (optB86b-vdW): 3.21 eV, indirect, from the zone-boundary point k = (0, 0.5, 0) to Γ. The least direct gap is 3.52 eV, at Γ. Here k is in the reciprocal axes of the conventional cell."]}, "run_times": {"this_calculation": ["VASP, optB86b-vdW single point, 2 runs (12 atoms): 43 s (36 k-points, spin-polarised, light settings) and 64 s (150 k-points) on 16 vCPUs.", "The learned potential PET-OMat, finite-difference Hessian to precondition DFT's relaxation (12 atoms): 10 s on 4 vCPUs (Intel Xeon).", "VASP, optB86b-vdW relaxation (12 atoms, 36 k-points, 4 steps): 1.7 min on 16 vCPUs (Intel Xeon).", "VASP, optB86b-vdW single point with band energies (12 atoms, 72 k-points, bands at 121 k-points): 2.2 min on 16 vCPUs (AMD EPYC).", "Together these used 91 vCPU-minutes."]}}